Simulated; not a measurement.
{"formula": "Mn4FeGe3", "space_group": "P-31m", "property": "Bader charges", "method": {"name": "r²SCAN, with Bader's analysis of the density", "program": "our DFT code", "known_error": "In our tests on over 100 crystals, our DFT code's and VASP's mean charges of an element differed by 0.01 e in the median, and by about 0.3 e at most, in perchlorates, where our DFT code's match a calculation with all the electrons."}, "notes": ["Sites are numbered by element in the order of the structure's list, and are given only where an element's atoms differ by 0.05 e or more.", "A Bader charge is not an oxidation state: in a salt it's usually smaller, and in an alloy it also counts how the atoms share the space.", "Our own script averages the atoms' charges, and gives any maximum of the density on a bond between two like atoms of a non-metal or metalloid to those atoms.", "Electrons between the atoms, as in an electride, count as an atom's unless the density has a maximum there.", "The remaining notes are on the crystal's structure and ground state.", "r²SCAN can give a metal moments that are too large, or that the real one lacks, and can choose the wrong order.", "r²SCAN's large moments on Mn made several metals' volumes over 5% too large in our tests."], "values": {"mean_charges_e": {"Mn": 0.53, "Fe": 0.12, "Ge": -0.74}, "charges_of_unlike_sites_e": {"Mn1": 0.46, "Mn2": 0.55}, "mean_basin_volumes_Å3": {"Mn": 12.3, "Fe": 11.4, "Ge": 16.8}}, "structure": {"cell": {"a": 7.196, "c": 4.946}, "sites": [["Mn", "2c", "1/3", "2/3", 0], ["Mn", "6k", 0.2422, 0, 0.2501], ["Fe", "2d", "1/3", "2/3", 0.5], ["Ge", "6k", 0.3939, 0, 0.7448]], "relaxed_in": "r²SCAN", "starting_structure": "a calculated one from the Materials Project"}, "ground_state": {"method": "r²SCAN", "program": "our DFT code", "energy_above_hull_meV_per_atom": 0, "magnetic_order": "ferromagnetic"}, "run_times": {"this_property": ["Our DFT code, r²SCAN single point with Bader charges (16 atoms, 490 k-points, spin-polarised): 63 s on 16 vCPUs (AMD EPYC)."]}}